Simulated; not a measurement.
{"material": "amorphous SiO₂/largely crystalline HfO₂ with an oxide layer of Rb, at 10.9×10¹⁴ cations/cm²", "family": "thinner and thicker dipole layers between amorphous silica and largely crystalline hafnia", "design": {"dopant": "Rb", "codopant": null, "share": 50, "cations": 12}, "added_cations_1e14_per_cm2": {"Rb": 10.88}, "method": "Learned potentials made this structure. NEP89 quenched the two films, and PET-MAD relaxed them, and then, with every mass set to 25 u, melted the middle of the stack at 5000 K, held it at 3200 K for 4.5 ps, cooled it to 1400 K in 9 ps and then to 100 K, and relaxed it. r²SCAN at 500 eV (PAW, Γ point, dipole correction) then relaxed it for up to 12 steps, towards 0.12 eV/Å. Atoms tagged 0 stayed where the potentials put them, and those tagged 2 moved as one body. The undoped stacks' and crystalline oxides' values were calculated beforehand in the DFT code, with the same PAW files. A threshold shift is the vacuum step of a blank, which is the same stack with a layer of HfO₂, less this stack's. The blank's layer has as many cations as this one. What HSE06 adds to the blank is taken from a blank with eight. No cell was tested for whether bonds still join the silica to the hafnia.", "check_against_measurements": "At this dose the method failed its check. With La, Al and Y, mean shifts from the blank were 0.37 V off, where predicting no shift gives 0.29, though the three came out in the measured order. From the stack with no layer, which wasn't the check's zero, they were 0.20 V off. The measured values were interpolated or scaled from other doses, and the other elements and quantities are unchecked at this one. No measured shift was compared for Rb.", "limits": "There is no silicon channel, gate metal or fixed charge, and the layer was put at the interface by hand. The potentials have no explicit long-range electrostatics. PET-MAD's energies favour large dipoles more than r²SCAN's do, so it probably exaggerates differences between layers. The slab's free faces can set its gap. The melt's height is fixed by an assumed volume for each oxide, which the added thickness mostly repeats.", "note": "This is one small glass. Its step scatters from glass to glass by 0.6 to 1.2 V, depending on the layer, so only the mean of many is a prediction. A state's shares are as the DFT code divides it among the atoms, and another division would give other shares.", "zero_of_the_shifts": "The blank only adds HfO₂ to HfO₂, which should shift nothing, yet its vacuum step lies 0.41 ± 0.05 V from that of the stack with no layer, for an unknown cause. So the zero of these shifts is unsure by about that much, and those from the blank were mostly more negative than the measured ones.", "threshold_shift_of_all_cells_V": {"mean": -2.973, "standard_error": 0.124, "cells": 98, "mean_from_the_stack_with_no_layer": -2.576}, "left_out_of_the_mean_because": "the gap was under 0.2 eV", "r2SCAN": {"vacuum_step_hafnia_less_silica_eV": 4.294, "slab_gap_eV": 0.156, "highest_filled_state_shares": {"O": 0.94, "Si": 0.0, "Hf": 0.04, "Rb": 0.02}, "lowest_empty_state_shares": {"O": 0.7, "Si": 0.27, "Hf": 0.0, "Rb": 0.03}, "threshold_shift_V": -6.27, "largest_force_left_eV_per_angstrom": 0.066, "dopants": {"Rb": {"effective_coordination_number": 4.74, "oxygen_bond_angstrom": 2.83, "share_of_its_oxygens_on_Si": 0.51, "share_of_its_oxygens_on_Hf": 0.49}}, "Si_O_Si_bridges": 46, "oxygens_on_one_Si": 4, "O_O_bonds": 0}, "structure_from_the_learned_potentials": {"cell_angstrom": [10.5, 10.5, 31.0], "elements": "O O Si O Si O O O O O Si Si O O O O O O O Si O O Si O O O O O Si O O O O Si O Si O Si O O Si O O O Si O O O Si O Si Si Si Si Si O O O O O O O O O Si Si Si Si O Si O Si Hf O O O Hf Hf O O O O O O Hf Hf O O O O O O O O O O O O O O O Hf Hf O O Hf Hf O O Hf Hf O O O Hf O O Hf Hf Hf O Hf O O O O O Hf O O Hf Hf O Hf O O O O Hf Hf O O Hf Hf Rb Rb O Rb O O Rb Rb Rb Rb Rb Rb Rb Rb Rb O O O", "tags": "000100110111100000111011001101010000010101100100101111111100111110000000112212212121222121111221222222112111122221221122112121122211211112121112111111111111111111", "positions_angstrom": [[3.497, 2.172, 6.328], [4.709, 10.22, 8.654], [0.591, 2.062, 8.689], [7.314, 2.506, 9.335], [2.102, 1.363, 6.338], [1.678, 7.81, 5.23], [0.822, 2.273, 10.236], [2.602, 3.746, 11.074], [9.574, 1.588, 8.346], [8.942, 0.808, 10.626], [6.766, 3.925, 9.809], [8.4, 5.78, 11.697], [5.299, 3.665, 10.846], [1.025, 2.388, 5.672], [9.637, 4.157, 6.42], [4.038, 8.484, 5.882], [7.383, 0.137, 8.297], [5.687, 0.768, 6.488], [5.213, 8.239, 10.558], [3.906, 4.662, 11.54], [9.489, 6.469, 10.645], [10.448, 8.305, 8.963], [4.477, 0.994, 9.591], [7.823, 4.502, 10.826], [1.365, 6.654, 7.61], [8.922, 6.267, 8.041], [7.799, 8.148, 9.655], [2.436, 7.898, 9.872], [2.509, 8.99, 5.988], [9.631, 10.116, 12.806], [2.26, 10.498, 5.462], [3.005, 1.109, 10.187], [4.19, 7.248, 8.258], [8.236, 1.189, 9.165], [9.948, 6.637, 5.695], [6.011, 10.142, 7.629], [7.526, 5.428, 6.001], [4.0, 7.405, 9.868], [5.747, 3.474, 6.402], [6.359, 2.479, 12.957], [4.978, 2.168, 6.942], [8.175, 8.487, 14.452], [8.962, 5.461, 13.104], [4.911, 2.234, 8.585], [9.001, 5.64, 6.549], [7.164, 9.304, 12.04], [5.216, 6.1, 6.362], [1.629, 1.094, 7.886], [2.195, 2.081, 11.262], [0.963, 3.523, 8.049], [6.82, 8.138, 10.98], [9.168, 7.303, 9.29], [7.734, 2.076, 13.846], [5.212, 2.215, 11.902], [8.139, 9.607, 13.368], [4.001, 5.914, 10.502], [7.031, 6.722, 11.728], [3.691, 2.018, 12.425], [6.573, 4.87, 8.455], [2.074, 9.091, 7.54], [9.094, 2.188, 12.88], [5.531, 1.035, 10.83], [1.04, 1.352, 12.319], [7.758, 2.901, 15.166], [9.866, 1.033, 12.002], [6.244, 4.941, 6.848], [4.938, 7.596, 6.89], [1.471, 7.997, 8.536], [6.199, 8.6, 7.162], [1.042, 6.544, 6.011], [1.518, 5.007, 5.727], [0.704, 3.779, 6.447], [9.95, 8.877, 21.566], [4.918, 2.829, 21.727], [6.345, 6.568, 23.955], [9.845, 4.045, 23.765], [6.232, 4.466, 21.536], [8.094, 5.453, 24.247], [8.09, 9.332, 25.701], [5.096, 4.522, 17.315], [6.344, 4.044, 23.763], [8.036, 5.198, 22.182], [2.844, 6.568, 23.957], [10.154, 9.499, 19.708], [4.594, 5.454, 24.247], [1.093, 0.206, 24.233], [8.097, 6.893, 25.767], [7.692, 8.176, 20.54], [9.843, 1.325, 23.947], [4.087, 8.141, 21.389], [2.672, 6.874, 19.176], [2.751, 9.696, 19.342], [3.014, 4.495, 20.34], [4.592, 9.333, 25.705], [4.594, 6.892, 25.77], [1.463, 8.17, 21.141], [6.341, 9.296, 23.752], [4.592, 4.079, 25.716], [9.844, 6.571, 23.945], [4.592, 1.637, 25.762], [9.844, 9.299, 23.75], [6.345, 8.043, 25.338], [3.729, 8.931, 17.661], [4.739, 0.023, 22.085], [2.844, 9.294, 23.751], [1.09, 8.216, 18.985], [2.754, 9.92, 21.384], [9.782, 6.909, 21.103], [8.037, 0.176, 22.121], [1.093, 5.453, 24.246], [9.844, 8.041, 25.332], [1.095, 4.08, 25.718], [1.093, 1.637, 25.764], [7.317, 2.877, 20.807], [2.844, 8.042, 25.338], [2.843, 1.32, 23.946], [7.42, 6.536, 17.622], [6.4, 1.322, 21.598], [9.844, 2.787, 25.345], [6.343, 2.786, 25.344], [6.2, 0.24, 19.934], [8.472, 6.54, 19.493], [8.092, 4.079, 25.72], [4.66, 7.451, 16.581], [2.842, 4.044, 23.762], [1.776, 8.615, 17.114], [1.303, 5.655, 22.18], [4.592, 0.204, 24.231], [1.089, 6.892, 25.767], [6.343, 1.32, 23.949], [5.863, 8.925, 20.778], [2.737, 3.153, 21.718], [8.093, 1.637, 25.766], [2.92, 6.463, 21.162], [2.694, 1.402, 20.868], [10.072, 7.065, 18.321], [0.901, 10.38, 22.157], [1.092, 9.332, 25.704], [10.008, 4.837, 21.612], [8.093, 0.207, 24.232], [4.569, 5.543, 22.156], [4.255, 10.474, 16.627], [5.499, 6.256, 18.048], [2.844, 2.786, 25.341], [7.562, 3.371, 18.025], [6.37, 5.756, 14.613], [4.088, 4.919, 13.049], [0.711, 4.227, 13.323], [0.726, 3.251, 21.535], [9.374, 4.713, 19.708], [9.841, 1.55, 20.275], [1.399, 4.677, 18.262], [7.359, 9.46, 17.473], [4.687, 2.731, 15.365], [3.296, 4.605, 8.23], [4.944, 9.177, 14.354], [0.661, 10.236, 15.448], [9.534, 6.607, 15.751], [4.234, 1.955, 18.773], [6.422, 5.602, 19.857], [5.293, 8.293, 18.967], [7.48, 0.46, 14.049]]}, "structure_after_r2SCAN": {"cell_angstrom": [10.5, 10.5, 31.0], "elements": "O O Si O Si O O O O O Si Si O O O O O O O Si O O Si O O O O O Si O O O O Si O Si O Si O O Si O O O Si O O O Si O Si Si Si Si Si O O O O O O O O O Si Si Si Si O Si O Si Hf O O O Hf Hf O O O O O O Hf Hf O O O O O O O O O O O O O O O Hf Hf O O Hf Hf O O Hf Hf O O O Hf O O Hf Hf Hf O Hf O O O O O Hf O O Hf Hf O Hf O O O O Hf Hf O O Hf Hf Rb Rb O Rb O O Rb Rb Rb Rb Rb Rb Rb Rb Rb O O O", "tags": "000100110111100000111011001101010000010101100100101111111100111110000000112212212121222121111221222222112111122221221122112121122211211112121112111111111111111111", "positions_angstrom": [[3.497, 2.172, 6.328], [4.709, 10.22, 8.654], [0.591, 2.062, 8.689], [7.316, 2.512, 9.287], [2.102, 1.363, 6.338], [1.678, 7.81, 5.23], [0.844, 2.271, 10.215], [2.621, 3.735, 10.999], [9.574, 1.588, 8.346], [8.948, 0.821, 10.601], [6.776, 3.918, 9.82], [8.446, 5.751, 11.703], [5.316, 3.675, 10.818], [1.025, 2.388, 5.672], [9.637, 4.157, 6.42], [4.038, 8.484, 5.882], [7.383, 0.137, 8.297], [5.687, 0.768, 6.488], [5.226, 8.207, 10.531], [3.89, 4.66, 11.515], [9.511, 6.476, 10.638], [10.448, 8.305, 8.963], [4.476, 0.995, 9.61], [7.869, 4.496, 10.782], [1.365, 6.654, 7.61], [8.922, 6.267, 8.041], [7.777, 8.109, 9.595], [2.441, 7.92, 9.856], [2.509, 8.99, 5.988], [9.622, 10.094, 12.744], [2.26, 10.498, 5.462], [2.997, 1.083, 10.174], [4.19, 7.248, 8.258], [8.236, 1.189, 9.165], [9.948, 6.637, 5.695], [6.011, 10.142, 7.629], [7.526, 5.428, 6.001], [3.998, 7.404, 9.873], [5.747, 3.474, 6.402], [6.361, 2.519, 12.956], [4.978, 2.168, 6.942], [8.065, 8.388, 14.251], [9.055, 5.358, 13.062], [4.911, 2.234, 8.585], [9.001, 5.64, 6.549], [7.183, 9.342, 11.897], [5.216, 6.1, 6.362], [1.629, 1.094, 7.886], [2.206, 2.079, 11.269], [0.963, 3.523, 8.049], [6.834, 8.106, 10.959], [9.167, 7.3, 9.303], [7.749, 2.045, 13.828], [5.209, 2.235, 11.928], [8.11, 9.589, 13.278], [3.973, 5.908, 10.465], [7.078, 6.699, 11.697], [3.668, 2.037, 12.388], [6.573, 4.87, 8.455], [2.074, 9.091, 7.54], [9.087, 2.19, 12.838], [5.531, 1.066, 10.834], [1.042, 1.352, 12.289], [7.812, 2.819, 15.166], [9.865, 1.027, 12.006], [6.244, 4.941, 6.848], [4.938, 7.596, 6.89], [1.471, 7.997, 8.536], [6.199, 8.6, 7.162], [1.042, 6.544, 6.011], [1.518, 5.007, 5.727], [0.704, 3.779, 6.447], [9.389, 8.615, 21.516], [4.344, 2.536, 21.657], [5.77, 6.32, 23.833], [9.27, 3.797, 23.644], [5.647, 4.161, 21.456], [7.519, 5.205, 24.126], [7.515, 9.084, 25.579], [4.751, 4.128, 17.073], [5.769, 3.796, 23.642], [7.448, 4.957, 22.024], [2.269, 6.319, 23.835], [9.535, 9.245, 19.636], [4.019, 5.206, 24.125], [0.518, -0.043, 24.111], [7.522, 6.645, 25.646], [7.051, 7.849, 20.434], [9.268, 1.076, 23.825], [3.487, 7.862, 21.246], [2.047, 6.598, 19.048], [2.176, 9.408, 19.216], [2.489, 4.199, 20.2], [4.016, 9.085, 25.583], [4.019, 6.644, 25.648], [0.882, 7.913, 21.037], [5.766, 9.048, 23.63], [4.017, 3.831, 25.594], [9.269, 6.322, 23.824], [4.017, 1.389, 25.64], [9.269, 9.051, 23.628], [5.77, 7.794, 25.216], [3.12, 8.495, 17.595], [4.163, -0.265, 21.94], [2.269, 9.046, 23.629], [0.467, 7.951, 18.927], [2.174, 9.66, 21.288], [9.207, 6.642, 20.988], [7.479, -0.101, 21.984], [0.518, 5.205, 24.124], [9.269, 7.793, 25.21], [0.52, 3.831, 25.596], [0.518, 1.388, 25.642], [6.719, 2.574, 20.694], [2.269, 7.794, 25.216], [2.268, 1.072, 23.824], [6.862, 6.272, 17.462], [5.824, 1.017, 21.501], [9.269, 2.538, 25.223], [5.768, 2.538, 25.222], [5.626, -0.057, 19.807], [7.87, 6.2, 19.468], [7.517, 3.831, 25.598], [3.951, 6.969, 16.505], [2.267, 3.795, 23.64], [1.121, 8.296, 17.007], [0.745, 5.396, 22.045], [4.017, -0.044, 24.11], [0.514, 6.644, 25.646], [5.768, 1.072, 23.827], [5.248, 8.634, 20.666], [2.187, 2.887, 21.629], [7.518, 1.389, 25.644], [2.35, 6.177, 21.048], [2.124, 1.136, 20.76], [9.43, 6.816, 18.284], [0.318, 10.129, 22.026], [0.517, 9.084, 25.582], [9.445, 4.571, 21.544], [7.518, -0.041, 24.11], [4.003, 5.28, 22.016], [3.603, 9.993, 16.402], [4.99, 5.879, 17.921], [2.268, 2.538, 25.22], [7.095, 2.989, 18.077], [6.286, 5.196, 14.851], [4.08, 4.911, 13.012], [0.833, 4.255, 13.735], [0.182, 3.014, 21.402], [8.812, 4.395, 19.63], [9.269, 1.291, 20.278], [0.745, 4.343, 18.299], [7.313, 9.206, 17.934], [4.646, 1.98, 15.524], [3.298, 4.59, 8.266], [5.126, 8.488, 14.711], [1.039, 10.178, 15.287], [9.398, 6.67, 15.751], [3.639, 1.622, 18.733], [5.865, 5.237, 19.702], [4.739, 7.945, 18.821], [7.445, 0.441, 13.928]]}, "run_times": ["melt and quench of 2 cells with the learned potential PET-MAD, 64 runs (162 atoms): 3,650 to 7,437 s each on 4 vCPUs (AMD EPYC).", "r²SCAN relaxation, 106 runs (162 atoms): 187 to 972 s each on 16 vCPUs (AMD EPYC, Intel Xeon).", "HSE06 single point, 4 runs (162 atoms): 448 to 1,031 s each on 16 vCPUs (AMD EPYC, Intel Xeon).", "r²SCAN relaxation (162 atoms): 435 s on 16 vCPUs (AMD EPYC)."]}